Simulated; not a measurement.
{"series": "X–H → H in one of that atom's back bonds (X is the site's own atom), at the dangling bond that H102 leaves in a stack of HfO₂/SiO₂ on Si(001), and in stacks of the same bonding, by the channel's share of Ge", "what_changes": "the channel's share of Ge", "about": "These values are gathered from the members' own records, and the series may have further members that aren't given here. A pair of members is compared in the methods that have both. The methods disagree on it if two put it in opposite orders, each by more than any stated margin, and it's otherwise too close to tell if one is within that margin. Signs are counted likewise. A percentage is null where the mean size is within the margin. Agreement between methods doesn't show that they're right.", "quantities": [{"quantity": "the barrier from the start, in eV", "methods_and_checks": ["Plane-wave PAW DFT, with waves that fade out about a cutoff of 510 eV and end at 561, the one k-point (¼, ¼, ¼) and 0.01 eV of Gaussian smearing. A learned potential proposed each route, and r²SCAN and HSE06 each relaxed its ends and its elastic band, unless a member's note says otherwise. The other hybrids are single points on HSE06's path, and the other functionals on r²SCAN's. Each member has its own lowest route, so the partner atoms can differ, as well as what the series changes. A route has a start and an end. Each is this route's own local minimum, with the reactants or the products side by side, and their lowest form can lie well under it. Against 10 measured activation energies of H₂'s reaction with dangling bonds and of the H's loss, with zero-point terms, HSE06 was 0.35 eV off on average (16% of their size). That missed our marks, but beat predicting no change between like cases. The others' mean misses were: HISS 0.36 eV (17%), r²SCAN 0.39 eV (18%). At the Si and Ge of a channel, its barriers counted from H₂ in the gas were on average 0.33 eV too low (21%), and its energies to free an H atom 0.48 eV too high (18%). Some of the measured barriers count from H₂ dissolved in the oxide, which could move that first error by 0.1 eV (6%) either way. Those are all in Si, SiGe, SiC or SiO₂, and no other material's, passivant's or step's energy was checked."], "members": [{"member": "0%: a dangling bond on Si, backed by two Si and one O, with Si", "note": "In HSE06 and r²SCAN the end lies under 0.03 eV below the top, and so is hardly a minimum.", "HSE06": 2.19, "HISS": 2.4, "r²SCAN": 2.12, "RPBE": 2.0}, {"member": "25%: a dangling bond on Si, backed by one Ge, one O and one Si, with Si₀.₇₅Ge₀.₂₅", "note": "In r²SCAN the end lies under 0.03 eV below the top, and so is hardly a minimum.", "HSE06": 2.21, "HISS": 2.43, "r²SCAN": 2.13, "RPBE": 2.0}, {"member": "50%: a dangling bond on Si, backed by one Ge, one O and one Si, with Si₀.₅Ge₀.₅", "note": "In HSE06 and r²SCAN the end lies under 0.03 eV below the top, and so is hardly a minimum.", "HSE06": 2.19, "HISS": 2.41, "r²SCAN": 2.11, "RPBE": 1.98}], "agreement": {"margin": 0.05, "all methods": {"on_each_member's_sign": {"agree": 3, "disagree": 0}, "on_each_pair's_order": {"agree": 0, "disagree": 0, "too_close_to_tell": 3}}, "HISS against HSE06": {"on_each_member's_sign": {"agree": 3, "disagree": 0}, "on_each_pair's_order": {"agree": 0, "disagree": 0, "too_close_to_tell": 3}, "mean_difference": 0.217, "mean_absolute_difference_as_percent_of_the_mean_size": 9.9, "mean_absolute_difference_in_changes_between_members_as_percent_of_their_mean_size": null}, "r²SCAN against HSE06": {"on_each_member's_sign": {"agree": 3, "disagree": 0}, "on_each_pair's_order": {"agree": 0, "disagree": 0, "too_close_to_tell": 3}, "mean_difference": -0.0767, "mean_absolute_difference_as_percent_of_the_mean_size": 3.5, "mean_absolute_difference_in_changes_between_members_as_percent_of_their_mean_size": null}, "RPBE against HSE06": {"on_each_member's_sign": {"agree": 3, "disagree": 0}, "on_each_pair's_order": {"agree": 0, "disagree": 0, "too_close_to_tell": 3}, "mean_difference": -0.203, "mean_absolute_difference_as_percent_of_the_mean_size": 9.3, "mean_absolute_difference_in_changes_between_members_as_percent_of_their_mean_size": null}}}, {"quantity": "the reverse barrier, in eV", "methods_and_checks": ["Plane-wave PAW DFT, with waves that fade out about a cutoff of 510 eV and end at 561, the one k-point (¼, ¼, ¼) and 0.01 eV of Gaussian smearing. A learned potential proposed each route, and r²SCAN and HSE06 each relaxed its ends and its elastic band, unless a member's note says otherwise. The other hybrids are single points on HSE06's path, and the other functionals on r²SCAN's. Each member has its own lowest route, so the partner atoms can differ, as well as what the series changes. A route has a start and an end. Each is this route's own local minimum, with the reactants or the products side by side, and their lowest form can lie well under it. Against 10 measured activation energies of H₂'s reaction with dangling bonds and of the H's loss, with zero-point terms, HSE06 was 0.35 eV off on average (16% of their size). That missed our marks, but beat predicting no change between like cases. The others' mean misses were: HISS 0.36 eV (17%), r²SCAN 0.39 eV (18%). At the Si and Ge of a channel, its barriers counted from H₂ in the gas were on average 0.33 eV too low (21%), and its energies to free an H atom 0.48 eV too high (18%). Some of the measured barriers count from H₂ dissolved in the oxide, which could move that first error by 0.1 eV (6%) either way. Those are all in Si, SiGe, SiC or SiO₂, and no other material's, passivant's or step's energy was checked."], "members": [{"member": "0%: a dangling bond on Si, backed by two Si and one O, with Si", "note": "In HSE06 and r²SCAN the end lies under 0.03 eV below the top, and so is hardly a minimum.", "HSE06": 0.01, "HISS": 0.03, "r²SCAN": 0.0, "RPBE": 0.0}, {"member": "25%: a dangling bond on Si, backed by one Ge, one O and one Si, with Si₀.₇₅Ge₀.₂₅", "note": "In r²SCAN the end lies under 0.03 eV below the top, and so is hardly a minimum.", "HSE06": 0.04, "HISS": 0.07, "r²SCAN": 0.02, "RPBE": 0.01}, {"member": "50%: a dangling bond on Si, backed by one Ge, one O and one Si, with Si₀.₅Ge₀.₅", "note": "In HSE06 and r²SCAN the end lies under 0.03 eV below the top, and so is hardly a minimum.", "HSE06": 0.03, "HISS": 0.06, "r²SCAN": 0.01, "RPBE": 0.01}], "agreement": {"margin": 0.05, "all methods": {"on_each_member's_sign": {"agree": 0, "disagree": 0, "too_close_to_tell": 3}, "on_each_pair's_order": {"agree": 0, "disagree": 0, "too_close_to_tell": 3}}, "HISS against HSE06": {"on_each_member's_sign": {"agree": 0, "disagree": 0, "too_close_to_tell": 3}, "on_each_pair's_order": {"agree": 0, "disagree": 0, "too_close_to_tell": 3}, "mean_difference": 0.0267, "mean_absolute_difference_as_percent_of_the_mean_size": null, "mean_absolute_difference_in_changes_between_members_as_percent_of_their_mean_size": null}, "r²SCAN against HSE06": {"on_each_member's_sign": {"agree": 0, "disagree": 0, "too_close_to_tell": 3}, "on_each_pair's_order": {"agree": 0, "disagree": 0, "too_close_to_tell": 3}, "mean_difference": -0.0167, "mean_absolute_difference_as_percent_of_the_mean_size": null, "mean_absolute_difference_in_changes_between_members_as_percent_of_their_mean_size": null}, "RPBE against HSE06": {"on_each_member's_sign": {"agree": 0, "disagree": 0, "too_close_to_tell": 3}, "on_each_pair's_order": {"agree": 0, "disagree": 0, "too_close_to_tell": 3}, "mean_difference": -0.02, "mean_absolute_difference_as_percent_of_the_mean_size": null, "mean_absolute_difference_in_changes_between_members_as_percent_of_their_mean_size": null}}}, {"quantity": "the reaction energy, in eV", "methods_and_checks": ["Plane-wave PAW DFT, with waves that fade out about a cutoff of 510 eV and end at 561, the one k-point (¼, ¼, ¼) and 0.01 eV of Gaussian smearing. A learned potential proposed each route, and r²SCAN and HSE06 each relaxed its ends and its elastic band, unless a member's note says otherwise. The other hybrids are single points on HSE06's path, and the other functionals on r²SCAN's. Each member has its own lowest route, so the partner atoms can differ, as well as what the series changes. A route has a start and an end. Each is this route's own local minimum, with the reactants or the products side by side, and their lowest form can lie well under it. Against 10 measured activation energies of H₂'s reaction with dangling bonds and of the H's loss, with zero-point terms, HSE06 was 0.35 eV off on average (16% of their size). That missed our marks, but beat predicting no change between like cases. The others' mean misses were: HISS 0.36 eV (17%), r²SCAN 0.39 eV (18%). At the Si and Ge of a channel, its barriers counted from H₂ in the gas were on average 0.33 eV too low (21%), and its energies to free an H atom 0.48 eV too high (18%). Some of the measured barriers count from H₂ dissolved in the oxide, which could move that first error by 0.1 eV (6%) either way. Those are all in Si, SiGe, SiC or SiO₂, and no other material's, passivant's or step's energy was checked."], "members": [{"member": "0%: a dangling bond on Si, backed by two Si and one O, with Si", "note": "In HSE06 and r²SCAN the end lies under 0.03 eV below the top, and so is hardly a minimum.", "HSE06": 2.18, "HISS": 2.37, "r²SCAN": 2.12, "RPBE": 1.99}, {"member": "25%: a dangling bond on Si, backed by one Ge, one O and one Si, with Si₀.₇₅Ge₀.₂₅", "note": "In r²SCAN the end lies under 0.03 eV below the top, and so is hardly a minimum.", "HSE06": 2.17, "HISS": 2.36, "r²SCAN": 2.12, "RPBE": 1.99}, {"member": "50%: a dangling bond on Si, backed by one Ge, one O and one Si, with Si₀.₅Ge₀.₅", "note": "In HSE06 and r²SCAN the end lies under 0.03 eV below the top, and so is hardly a minimum.", "HSE06": 2.17, "HISS": 2.36, "r²SCAN": 2.1, "RPBE": 1.97}], "agreement": {"margin": 0.05, "all methods": {"on_each_member's_sign": {"agree": 3, "disagree": 0}, "on_each_pair's_order": {"agree": 0, "disagree": 0, "too_close_to_tell": 3}}, "HISS against HSE06": {"on_each_member's_sign": {"agree": 3, "disagree": 0}, "on_each_pair's_order": {"agree": 0, "disagree": 0, "too_close_to_tell": 3}, "mean_difference": 0.19, "mean_absolute_difference_as_percent_of_the_mean_size": 8.7, "mean_absolute_difference_in_changes_between_members_as_percent_of_their_mean_size": null}, "r²SCAN against HSE06": {"on_each_member's_sign": {"agree": 3, "disagree": 0}, "on_each_pair's_order": {"agree": 0, "disagree": 0, "too_close_to_tell": 3}, "mean_difference": -0.06, "mean_absolute_difference_as_percent_of_the_mean_size": 2.8, "mean_absolute_difference_in_changes_between_members_as_percent_of_their_mean_size": null}, "RPBE against HSE06": {"on_each_member's_sign": {"agree": 3, "disagree": 0}, "on_each_pair's_order": {"agree": 0, "disagree": 0, "too_close_to_tell": 3}, "mean_difference": -0.19, "mean_absolute_difference_as_percent_of_the_mean_size": 8.7, "mean_absolute_difference_in_changes_between_members_as_percent_of_their_mean_size": null}}}, {"quantity": "the top's height over the separated reactants, with the site neutral, any molecule in the gas and any carrier at the band edge of the material that each member names, in eV", "methods_and_checks": ["Plane-wave PAW DFT, with waves that fade out about a cutoff of 510 eV and end at 561, the one k-point (¼, ¼, ¼) and 0.01 eV of Gaussian smearing. A learned potential proposed each route, and r²SCAN and HSE06 each relaxed its ends and its elastic band, unless a member's note says otherwise. The other hybrids are single points on HSE06's path, and the other functionals on r²SCAN's. Each member has its own lowest route, so the partner atoms can differ, as well as what the series changes. A route has a start and an end. Each is this route's own local minimum, with the reactants or the products side by side, and their lowest form can lie well under it. Against 10 measured activation energies of H₂'s reaction with dangling bonds and of the H's loss, with zero-point terms, HSE06 was 0.35 eV off on average (16% of their size). That missed our marks, but beat predicting no change between like cases. The others' mean misses were: HISS 0.36 eV (17%), r²SCAN 0.39 eV (18%). At the Si and Ge of a channel, its barriers counted from H₂ in the gas were on average 0.33 eV too low (21%), and its energies to free an H atom 0.48 eV too high (18%). Some of the measured barriers count from H₂ dissolved in the oxide, which could move that first error by 0.1 eV (6%) either way. Those are all in Si, SiGe, SiC or SiO₂, and no other material's, passivant's or step's energy was checked."], "members": [{"member": "0%: a dangling bond on Si, backed by two Si and one O, with Si", "note": "In HSE06 and r²SCAN the end lies under 0.03 eV below the top, and so is hardly a minimum.", "HSE06": 2.19, "HISS": 2.4, "r²SCAN": 2.12, "RPBE": 1.99}, {"member": "25%: a dangling bond on Si, backed by one Ge, one O and one Si, with Si₀.₇₅Ge₀.₂₅", "note": "In r²SCAN the end lies under 0.03 eV below the top, and so is hardly a minimum.", "HSE06": 2.21, "HISS": 2.43, "r²SCAN": 2.13, "RPBE": 2.0}, {"member": "50%: a dangling bond on Si, backed by one Ge, one O and one Si, with Si₀.₅Ge₀.₅", "note": "In HSE06 and r²SCAN the end lies under 0.03 eV below the top, and so is hardly a minimum.", "HSE06": 2.19, "HISS": 2.41, "r²SCAN": 2.11, "RPBE": 1.98}], "agreement": {"margin": 0.05, "all methods": {"on_each_member's_sign": {"agree": 3, "disagree": 0}, "on_each_pair's_order": {"agree": 0, "disagree": 0, "too_close_to_tell": 3}}, "HISS against HSE06": {"on_each_member's_sign": {"agree": 3, "disagree": 0}, "on_each_pair's_order": {"agree": 0, "disagree": 0, "too_close_to_tell": 3}, "mean_difference": 0.217, "mean_absolute_difference_as_percent_of_the_mean_size": 9.9, "mean_absolute_difference_in_changes_between_members_as_percent_of_their_mean_size": null}, "r²SCAN against HSE06": {"on_each_member's_sign": {"agree": 3, "disagree": 0}, "on_each_pair's_order": {"agree": 0, "disagree": 0, "too_close_to_tell": 3}, "mean_difference": -0.0767, "mean_absolute_difference_as_percent_of_the_mean_size": 3.5, "mean_absolute_difference_in_changes_between_members_as_percent_of_their_mean_size": null}, "RPBE against HSE06": {"on_each_member's_sign": {"agree": 3, "disagree": 0}, "on_each_pair's_order": {"agree": 0, "disagree": 0, "too_close_to_tell": 3}, "mean_difference": -0.207, "mean_absolute_difference_as_percent_of_the_mean_size": 9.4, "mean_absolute_difference_in_changes_between_members_as_percent_of_their_mean_size": null}}}]}